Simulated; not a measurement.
{"material": "amorphous Ge₃₃Sb₂₆Te₃₀S₁₁", "nominal_atomic_percent": {"Ge": 33.0, "S": 11.0, "Sb": 26.0, "Te": 30.0}, "how_its_cells_were_made": "A learned potential (a NEP) cooled 6 melts of about 100 atoms (starting temperature 1200 K) at 0.7 K/ps, under 0.3 GPa, and another, PET-MAD, annealed them. VASP, in r²SCAN+rVV10 without spin, then relaxed each glass's atoms and volume at 0 K. The melts were cooled under a load, which was chosen to bring six trial glasses near their measured densities. So fast a quench leaves more disorder than a real glass has, and the composition may really crystallise or unmix.", "cell": "Number 6 of 6. One cell's values scatter about the glass's.", "atoms_in_the_cell": {"Ge": 33, "S": 11, "Sb": 26, "Te": 30}, "structure": {"method": "A learned potential's quench, last relaxed in r²SCAN+rVV10 by our DFT code.", "cubic_cell_side_angstrom": 14.399, "positions_angstrom": {"Ge": [[13.02, 1.5, 12.42], [9.67, 13.12, 6.22], [9.39, 7.77, 9.1], [2.03, 0.95, 2.98], [10.08, 11.93, 3.1], [6.41, 7.4, 1.87], [3.06, 13.5, 1.57], [1.52, 4.7, 0.08], [6.44, 10.25, 9.03], [13.12, 14.0, 10.83], [2.52, 8.53, 1.87], [4.2, 9.92, 0.47], [2.33, 7.07, 14.25], [4.15, 11.34, 12.7], [2.8, 11.75, 8.85], [13.79, 12.53, 0.64], [13.27, 8.61, 13.61], [12.21, 3.34, 5.82], [10.67, 0.56, 4.97], [0.22, 3.04, 11.26], [6.49, 12.28, 12.6], [13.65, 5.63, 1.03], [2.92, 4.58, 2.17], [7.76, 14.38, 7.09], [10.54, 5.84, 2.85], [7.3, 5.51, 0.57], [13.17, 4.11, 7.95], [0.5, 2.58, 8.86], [2.32, 13.03, 12.8], [9.81, 2.82, 5.48], [0.77, 6.87, 10.35], [0.38, 0.11, 9.07], [10.27, 7.36, 0.68]], "S": [[3.61, 0.1, 14.02], [0.99, 8.34, 12.85], [1.68, 11.92, 0.73], [8.48, 11.93, 4.71], [12.05, 4.13, 1.9], [12.44, 1.04, 6.32], [5.34, 4.99, 13.91], [13.78, 5.18, 11.34], [6.16, 8.75, 0.02], [12.19, 6.56, 13.79], [8.96, 6.06, 13.56]], "Sb": [[8.43, 4.75, 4.21], [2.93, 7.35, 6.2], [3.06, 5.29, 10.68], [4.59, 6.98, 12.69], [9.17, 0.74, 13.45], [11.44, 11.83, 7.78], [14.28, 7.47, 3.12], [11.55, 5.08, 9.92], [2.79, 14.09, 10.2], [7.4, 7.13, 10.98], [11.79, 10.22, 11.98], [2.67, 4.04, 8.06], [14.03, 12.97, 6.99], [7.08, 7.66, 6.06], [0.73, 9.09, 5.71], [9.1, 10.52, 1.03], [4.14, 6.8, 3.28], [4.69, 2.43, 5.58], [7.21, 0.23, 11.35], [13.53, 13.26, 3.29], [7.31, 12.81, 0.75], [13.45, 2.77, 3.5], [11.02, 14.38, 2.41], [6.88, 4.3, 8.08], [3.99, 12.21, 6.35], [2.55, 3.15, 12.47]], "Te": [[8.02, 3.31, 1.81], [14.23, 11.79, 11.84], [12.03, 6.81, 4.76], [0.46, 10.57, 8.41], [1.97, 11.24, 4.43], [6.1, 13.04, 8.63], [4.82, 2.1, 8.57], [12.0, 7.92, 9.58], [10.84, 12.22, 13.83], [4.88, 9.41, 5.46], [5.63, 7.18, 8.73], [6.66, 0.58, 4.78], [1.21, 4.58, 4.22], [10.76, 2.77, 12.24], [0.32, 6.18, 7.63], [6.6, 1.79, 13.62], [4.29, 2.33, 2.44], [14.11, 0.93, 0.29], [7.93, 10.48, 11.3], [5.14, 11.75, 2.24], [8.29, 8.47, 3.35], [13.0, 9.57, 1.59], [10.74, 13.47, 9.98], [8.77, 9.62, 7.31], [9.59, 5.76, 7.46], [12.18, 11.01, 4.46], [7.5, 4.27, 10.8], [3.85, 9.9, 10.51], [2.54, 0.58, 5.66], [9.0, 2.2, 7.96]]}}, "density": {"method": "The volume that VASP's r²SCAN+rVV10 gave after the learned potential's quench.", "known_error": "It was about 4% under the measured density in 32 chalcogenide glasses and films.", "g_per_cm3": 5.42}, "thermal_conductivity": {"method": "Calculated by the harmonic theory of Allen and Feldman, in r²SCAN+rVV10 without spin, by our plane-wave PAW DFT code. That relaxed the cell's atoms again at its volume, to 0.003 eV/Å, and found its force constants by perturbation theory, at 300 eV and Γ. They were interpolated to 4×4×4 wavevectors. The long-ranged forces of the Born charges are left out in this cell, where the filled and empty levels at that k-point, which may be a defect's, lie within 0.5 eV, and the levels there are smeared by 0.05 eV. A mode's diffusivity sums its couplings to the others by the heat flux, and we gave that sum's delta function a Gaussian's standard deviation of 0.37 meV, which is four spacings of the lower half of the modes. The modes have Bose–Einstein statistics, and the structure is frozen at every temperature. Anharmonicity, the long free paths of sound waves, any electrons' heat and a film's interfaces are left out.", "known_error": "It usually reads low, and it failed its check on changes. For about 35 chalcogenide glasses and films at room temperature, it gave a median of about 0.75 of the measured value, and 0.6 to 1.15 for eight in ten. Most bulk selenides read about 0.7, as did Ge₂Sb₂Te₅, the best-measured film, while one laboratory's films and two Te-rich glasses mostly read high. It followed the changes among bulk Ge–Ga–Se glasses, but among like tellurides it did worse than assuming none. Other temperatures are unchecked, and many such glasses soften or crystallise below 600 K.", "at_300_k_w_per_m_k": 0.165, "along_x_y_and_z_at_300_k_w_per_m_k": [0.167, 0.162, 0.166], "by_temperature_w_per_m_k": {"100 K": 0.153, "150 K": 0.16, "200 K": 0.163, "250 K": 0.164, "300 K": 0.165, "400 K": 0.166, "500 K": 0.166, "600 K": 0.166}}, "run_times": ["r²SCAN+rVV10 relaxation, perturbation theory and Allen–Feldman sums in our DFT code (100 atoms): 973 s on 16 vCPUs (AMD EPYC)."]}